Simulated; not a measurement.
{"formula": "Cu3VO4", "space_group": "I-42m", "property": "electric field gradients and quadrupole couplings", "method": {"name": "r²SCAN", "program": "dft", "known_error": "In our tests on 74 crystals, 83 quadrupole couplings of various elements lay typically 10% from the measured ones, and within 25% four times in five, though small ones can be far off."}, "notes": ["The gradients are for atoms at rest. Vzz is the tensor's principal value of largest size. A coupling is the size of eQVzz/h, for the isotope's tabulated quadrupole moment Q (Stone, IAEA, INDC(NDS)-0833, 2021). A site's number counts its element's sites in the structure's order.", "The remaining notes are on the crystal's structure and ground state.", "A real form can lie above another if it is made at high pressure or temperature. DFT can also misrank two forms, as r²SCAN puts rutile above anatase, and hcp Co above bcc.", "r²SCAN binds monovalent Cu in oxides too weakly against divalent Cu and the metal, by about 0.1 eV for each Cu atom in our test against measurement. So it makes Cu₂O unstable against CuO and Cu, though the real one is stable.", "r²SCAN puts Cu's and Ag's filled d levels too high, so such a compound's gap is typically 0.8 to 1.5 eV too narrow, and can close."], "caution": "The crystal's structure or ground state is in some doubt; see the notes after the results.", "values": {"sites": {"Cu1": {"Vzz_1e21_V_per_m2": 5.11, "asymmetry": 0.0, "Vzz_axis": "along c", "isotope": "63Cu", "quadrupole_coupling_size_MHz": 27.2, "highest_NQR_line_MHz": 13.6}, "Cu2": {"Vzz_1e21_V_per_m2": -1.95, "asymmetry": 0.0, "Vzz_axis": "along c", "isotope": "63Cu", "quadrupole_coupling_size_MHz": 10.4, "highest_NQR_line_MHz": 5.19}, "V": {"Vzz_1e21_V_per_m2": 0.28, "asymmetry": 0.0, "isotope": "51V", "quadrupole_coupling_size_MHz": 0.355, "highest_NQR_line_MHz": 0.076}, "O": {"Vzz_1e21_V_per_m2": 0.192, "asymmetry": 0.2, "isotope": "17O", "quadrupole_coupling_size_MHz": 0.119, "highest_NQR_line_MHz": 0.035}}}, "structure": {"cell": {"a": 4.534, "c": 8.929}, "sites": [["Cu", "2a", 0, 0, 0], ["Cu", "4d", 0, 0.5, 0.25], ["V", "2b", 0, 0, 0.5], ["O", "8i", 0.2242, 0.2242, 0.3866]], "relaxed_in": "r²SCAN", "starting_structure": "a calculated one from the Materials Project"}, "ground_state": {"method": "r²SCAN", "program": "dft", "energy_above_hull_meV_per_atom": 53, "magnetic_order": "none"}, "notes_on_the_results": {"notes": ["By Löwdin's projections, Cu1's d orbitals hold 9.74 electrons, and dxy + dx²−y² − (dxz + dyz)/2 − dz² is +0.02, with z along the axis of Vzz; Cu2's d orbitals hold 9.73 electrons, and dxy + dx²−y² − (dxz + dyz)/2 − dz² is −0.01, with z along the axis of Vzz. These counts move charge from anions to cations, so they compare only between sites with like neighbours, and to about 0.03 electron. A positive imbalance makes Vzz more positive, but uneven p orbitals, which aren't counted, often outweigh it.", "The remaining notes are on the crystal's structure and ground state.", "Another structure of this formula, one built by analogy with a form of Ag₃VO₄, in space group C2/c, lies 24 meV per atom below the crystal."]}, "run_times": {"this_property": ["r²SCAN single point with electric field gradients (8 atoms, 432 k-points): 11 s on 4 vCPUs (AMD EPYC).", "r²SCAN single point (8 atoms, 432 k-points): 15 s on 4 vCPUs (Intel Xeon).", "Together these used 1.7 vCPU-minutes."]}}